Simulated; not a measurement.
{"property": "capture of carriers at a defect's level", "host": "crystalline InGaZnO₄, with Ga and Zn ordered in rows", "formula": "InGaZnO4", "space_group": "P2/m", "defect": "a vacancy of Ga next to an interstitial H", "symbol": "v_Ga–H_i", "level": "(+1/0)", "series": ["Capture at the levels of v_Ga–H_i in crystalline InGaZnO₄, with Ga and Zn ordered in rows", "Capture at the (+1/0) level of v_Ga in crystalline InGaZnO₄, with Ga and Zn ordered in rows, alone and with a neighbouring defect", "Capture at the (+1/0) level of H_i in crystalline InGaZnO₄, with Ga and Zn ordered in rows, alone and with a neighbouring defect"], "method": "Every value is calculated by DFT, and not measured, in our plane-wave PAW DFT code. Each is under its method's name: the screened hybrid HSE06; DD-r²SCAN, which is r²SCAN with a share of 1/ε∞ = 0.247 of unscreened exact exchange; the middle-range hybrid HISS; or plain r²SCAN, whose gap is too narrow. The cell has 168 sites, on r²SCAN's lattice, with one mean-value k-point and smooth cutoffs centred on 510 eV (HSE06 and HISS) and 540 eV (DD-r²SCAN and r²SCAN). Each charge's start came from a search of many sites, shapes and spins in r²SCAN and HSE06, on an earlier build. HSE06 relaxed those starts. To find two states that a downhill path joins, one charge's structure is then given the other charge and relaxed. Each method relaxed both states at those spins, and followed each along the line through the minima, with closed shells kept unpolarised. Lower electronic states were searched for at both minima's structures, and not at the other points. The points take a looser SCF tolerance than the default, which moved a test's energy by under 0.2 meV. Where the carrier leaves its orbital on the defect, the difference of the two curves is extended as a straight line. Levels have Kumagai and Oba's correction (Phys. Rev. B 89, 195205), and count from that method's own band edges. The ions beyond the cell are added, as a second vibration that a point charge displaces, to the relaxation energies, Huang–Rhys factors, light, barriers and cross-sections. Cross-sections follow Alkauskas, Yan and Van de Walle (Phys. Rev. B 90, 075202), on each method's anharmonic curves. All take HSE06's electron–phonon coupling with the bands within 26 meV of the edge, uncorrected for the cell's charge, and a point charge's Sommerfeld factor at HSE06's harmonic mean mass. That analysis is by our own code. There is no spin–orbit coupling, dispersion term, vibrational entropy or narrowing of the gap by vibrations.", "lab_check": {"result": "This kind missed most of the marks that were set before it was compared with measurements. Only its levels passed. The figures are HSE06's, mostly for Si, Ge and GaN, and no gate oxide or silicon nitride was checked.", "levels": "Passed in HSE06 and DD-r²SCAN, and missed in the other two. 55 of 57 were found, and missed by 0.13 eV on average (10% of the gap), and by up to 0.67. DD-r²SCAN's missed by 0.13, HISS's by 0.18 and r²SCAN's by 0.28. Differences within a host missed by 0.14 eV, which is 90% of their mean size, though those over 0.2 eV had the right sign in 93% of pairs. The only three in oxides (Ga₂O₃ and ZnO) were all about 0.4 eV too shallow (34 to 71% of their depth). HSE06's gaps of GaN and AlN are 8% too narrow, and the other hybrids' 5 to 16% too wide. Oxides' gaps may be further off.", "relaxation_energies": "Missed. 20 were too large by 0.17 eV on average (53% of the measured mean), as an offset and not a factor, and the other hybrids' were larger still. In GaN about 0.07 eV of that comes from how the measured ones are defined. Changes within a host were good to 28%, and those over 0.1 eV had the right sign in 96% of pairs. Ten phonon energies were 37% too low, largely as they leave out the ions beyond the cell.", "light": "Missed. All 16 energies were too low, by 0.45 eV on average (17%; DD-r²SCAN's missed by 12% and HISS's by 11%) and by up to 1.3 in ZnO, though changes over 0.2 eV within a host all had the right sign. Ten widths in GaN were within 11% on average, but their order was unreliable.", "cross_sections": "Missed badly. 30 of 44 got a value. The 16 that release under three times their relaxation energy were off by a median factor of 10, and by up to 10⁵. The other 14 were off by a median factor of about 6,000, and by up to 10¹⁰ or more, nearly all too low, as were all 7 at attractive centres.", "barriers": "Missed. The cross-sections' own had a value for only 11, which missed by 0.02 eV on average, or as much as their size. Of the 16 classical barriers on the curves, 8 were under 0.1 eV, and the rest were 0.12 to 2.3 eV. So a high barrier or a small cross-section here doesn't show that the real capture is slow."}, "known_error": "A random sample, of 69 levels of 25 defects, was repeated in HSE06 in a cell about twice as large, at one k-point. In gaps over 2 eV the levels moved by 0.3% of the gap on average, the relaxation energies by 1.5% of their mean and the barriers by 5% of theirs. In narrower gaps those were 1.3%, 7% and 27%, the last mostly in a few cases. Cross-sections typically moved under twofold, but at worst by over 10⁵ (in Ge). By the later, fuller set of those repeats, about one in nine distances between the minima, and one in seven Huang–Rhys factors, moved by 10% or more. Searching 26 crossings in all coordinates changed their barriers by about 20% of their mean, and lowered 5 by over 0.1 eV. In a small cell, VASP's HSE06 repeated 172 sums of the two relaxation energies to 0.3% of their mean in the wider gaps, and to 0.5% in the narrower. In one more it ended in another electronic state, and was 55% higher. A barrier that rests on an extended curve is rough. Searching 61 defects again, with three times the random moves, found a lower state at 7 of their 183 stable charges (4%).", "definitions": "Q is the mass-weighted distance along the straight line from the higher charge's minimum (x = 0) to the lower's (x = 1). A charge's relaxation energy is its energy at the other's structure above its own minimum. Its phonon energy is from the cell's curvature along Q about that minimum, and its Huang–Rhys factor counts the phonons in its relaxation. A barrier on the curves is the least classical energy at which the two states meet, with the carrier at its band's edge. Tunnelling or a crossing off the line can make a real activation energy far lower, and a repulsive centre's field adds to it. Marcus's is (released − λ)²/4λ, for the mean relaxation energy λ, where the two are within twofold. A capture is inverted if it releases more than the final charge's relaxation energy. Light's energies are vertical ones, between the level and that band's edge. They're given where they lie in the gap and both charges keep the carrier on the defect, and don't show that it glows. A width is at half height, for a Gaussian. It takes one vibration along the line for all those in the cell, and so is narrower than they would give wherever soft and stiff ones both take part. A cross-section is for direct capture by many phonons alone, into one final structure, and is the coefficient over √(3kT/m), with the density-of-states mass. It leaves out capture through excited or hydrogen-like states, other vibrations, Auger capture and light, so a real one can be far larger. The carrier is taken to be in its band, though many oxides trap holes by themselves. A host's atom between the sites, with an empty site beside it, has sometimes just swung aside by about 1 Å, with its bonds whole. A small v is a vacancy.", "notes_with_values_in_HSE06_unless_they_name_another_method": ["Some of these results are doubtful; see the notes after them."], "band_gap_eV": {"HSE06": 3.02, "DD-r²SCAN": 4.08, "HISS": 4.04, "r²SCAN": 1.79}, "level_above_valence_band_eV": {"HSE06": 1.43, "DD-r²SCAN": 2.0, "HISS": 1.95, "r²SCAN": 0.48}, "distance_between_the_minima_u½Å": {"HSE06": 3.14, "DD-r²SCAN": 3.14, "HISS": 3.13, "r²SCAN": 3.38}, "longest_move_of_an_atom_Å": {"HSE06": 0.15, "DD-r²SCAN": 0.16, "HISS": 0.16, "r²SCAN": 0.28}, "part_of_each_relaxation_energy_from_ions_beyond_the_cell_eV": 0.26, "states": [{"charge": 1, "net_spin_μB": 1, "structure_in_HSE06": "One O lies between the sites, with 1 O at 1.31 Å and 1 In at 2.40 Å. One H lies between the sites, with 1 O at 0.97 Å. A 4-fold site of O is empty, 1.15 Å from the O and 2.15 Å from the H. A 5-fold site of Ga is empty, 1.36 Å from the O and 1.13 Å from the H. The two empty sites are 1.94 Å apart. Those two atoms are 1.88 Å apart.", "relaxation_is_a_rough_one_from_an_extended_curve_in": "r²SCAN", "relaxation_energy_eV": {"HSE06": 1.21, "DD-r²SCAN": 1.38, "HISS": 1.54, "r²SCAN": 0.71}, "phonon_energy_meV": {"HSE06": 32, "DD-r²SCAN": 34, "HISS": 35, "r²SCAN": 22}, "Huang_Rhys_factor": {"HSE06": 33.0, "DD-r²SCAN": 37.0, "HISS": 41.0, "r²SCAN": 24.0}}, {"charge": 0, "net_spin_μB": 0, "structure_in_HSE06": "One O lies between the sites, with 1 O at 1.47 Å, 1 H at 1.80 Å and 1 In at 2.16 Å. One H lies between the sites, with 1 O at 0.99 Å. A 4-fold site of O is empty, 1.04 Å from the O and 2.03 Å from the H. A 5-fold site of Ga is empty, 1.46 Å from the O and 1.11 Å from the H. The two empty sites are 1.94 Å apart. Those two atoms are 1.80 Å apart.", "relaxation_energy_eV": {"HSE06": 1.53, "DD-r²SCAN": 1.6, "HISS": 1.67, "r²SCAN": 1.16}, "phonon_energy_meV": {"HSE06": 34, "DD-r²SCAN": 34, "HISS": 36, "r²SCAN": 26}, "Huang_Rhys_factor": {"HSE06": 41.0, "DD-r²SCAN": 43.0, "HISS": 43.0, "r²SCAN": 39.0}}], "electron_capture": {"reaction": "v_Ga–H_i(+1) + e⁻ → v_Ga–H_i(0)", "centre": "attractive", "energy_released_eV": {"HSE06": 1.59, "DD-r²SCAN": 2.09, "HISS": 2.09, "r²SCAN": 1.32}, "barrier_rests_on_an_extended_curve_in": "r²SCAN", "barrier_on_the_curves_eV": {"HSE06": 0.0, "DD-r²SCAN": 0.04, "HISS": 0.03, "r²SCAN": 0.0}, "Marcus's_barrier_eV": {"HSE06": 0.01, "DD-r²SCAN": 0.06, "HISS": 0.04, "r²SCAN": 0.04}, "emitted_light_eV": {"HSE06": 0.07, "DD-r²SCAN": 0.49, "HISS": 0.42, "r²SCAN": 0.16}, "absorbed_light_that_frees_the_carrier_eV": {"HSE06": 2.8, "DD-r²SCAN": 3.47, "HISS": 3.63}, "doubts_on_the_cross_section": "The coupling along the line is very weak, as it is where symmetry forbids it, so other vibrations, or a band just past the edge, may carry the capture. The coupling was taken at a minimum beyond the stretch over which the curves follow one orbital, so it may be another orbital's. An attractive centre often captures much faster through its hydrogen-like states.", "direct_multiphonon_cross_section_at_300_K_cm²": {"HSE06": 5.1e-18, "DD-r²SCAN": 1.9e-18, "HISS": 2.5e-18, "r²SCAN": 5.7e-18}, "its_range_among_the_hybrids_in_decades": 0.4, "in_HSE06": {"coupling_eV_per_u½Å": 0.0003, "coupling_taken_at": "v_Ga–H_i(0)", "Sommerfeld_factor_at_300_K": 6.9, "coefficient_at_300_K_cm³_per_s": 1.2e-10, "cross_section_cm²": {"150 K": 1.2e-17, "450 K": 3e-18}, "its_activation_energy_near_300_K_eV": -0.03}}, "hole_capture": {"reaction": "v_Ga–H_i(0) + h⁺ → v_Ga–H_i(+1)", "centre": "neutral", "energy_released_eV": {"HSE06": 1.43, "DD-r²SCAN": 2.0, "HISS": 1.95, "r²SCAN": 0.48}, "barrier_rests_on_an_extended_curve_in": "HSE06, DD-r²SCAN, HISS and r²SCAN", "barrier_on_the_curves_eV": {"HSE06": 0.0, "DD-r²SCAN": "0.0 to 0.1, by where the extension begins", "HISS": 0.04, "r²SCAN": 0.02}, "Marcus's_barrier_eV": {"HSE06": 0.0, "DD-r²SCAN": 0.04, "HISS": 0.02, "r²SCAN": 0.06}, "emitted_light_eV": {"HSE06": 0.22, "DD-r²SCAN": 0.61, "HISS": 0.42}, "absorbed_light_that_frees_the_carrier_eV": {"HSE06": 2.95, "DD-r²SCAN": 3.59, "HISS": 3.63, "r²SCAN": 1.63}, "direct_multiphonon_cross_section_at_300_K_cm²": {"HSE06": 3.6e-15, "HISS": 1.4e-15, "r²SCAN": 2.5e-15}, "its_range_among_the_hybrids_in_decades": 0.4, "in_HSE06": {"coupling_eV_per_u½Å": 0.01, "coupling_taken_at": "v_Ga–H_i(+1)", "Sommerfeld_factor_at_300_K": 1.0, "coefficient_at_300_K_cm³_per_s": 2.9e-08, "cross_section_cm²": {"150 K": 5.4e-15, "450 K": 2.6e-15}, "its_activation_energy_near_300_K_eV": -0.02}}, "agreement_between_methods": {"the_level_lies": {"in the gap's lower half": "HSE06, DD-r²SCAN, HISS and r²SCAN"}, "the_lower_barrier_on_the_curves_is": {"neither, within 0.05 eV or both too high": "HSE06, HISS and r²SCAN"}, "the_electron's_capture_is": {"inverted": "HSE06, DD-r²SCAN, HISS and r²SCAN"}, "the_hole's_capture_is": {"inverted": "HSE06, DD-r²SCAN and HISS", "not inverted": "r²SCAN"}, "range_of_λ_among_the_hybrids_as_percent_of_its_mean": 16}, "atoms_in_HSE06": {"orbital_that_takes_the_carrier": "By Löwdin's projections at x = 0.5 and one k-point, which can make like atoms differ, it has 48% on O1 (mostly p) and 34% on O3 (mostly p), and 1% on the half of the atoms that is furthest from the defect.", "bonds_and_near_distances_that_change_most_Å_from_+1_to_0": ["In1–O1 2.401 → 2.157", "O5–O1 3.559 → 3.777", "Zn3–O3 2.202 → 1.993", "O3–O1 1.308 → 1.467", "O4–O1 2.952 → 3.107", "O3–O4 3.246 → 3.390", "O3–Zn4 2.115 → 2.001", "Zn3–O8 2.195 → 2.270", "O10–In1 2.135 → 2.204"], "shortest_distances_between_a_vacancy's_neighbours_Å": ["O–O 1.31 → 1.47 (2.91 in the perfect crystal)", "O–O 2.80 → 2.76 (2.85 in the perfect crystal)", "O–O 2.96 → 3.01 (2.72 in the perfect crystal)", "O–O 2.97 → 3.08 (2.61 in the perfect crystal)", "O–O 2.95 → 3.11 (2.85 in the perfect crystal)", "O–O 3.00 → 3.06 (2.72 in the perfect crystal)"], "columns": "atom | place at x = 0, in Å from the defect's middle | move to x = 1, in Å | moments at x = 0 and 1, in μB | Bader charges likewise", "nearest_atoms": ["O1 | 0.72 0.19 0.32 | -0.04 0.00 0.14 | 0.51 0.00 | -0.37 -0.72", "H1 | -0.86 0.35 -0.68 | 0.07 0.03 0.12 | 0.00 0.00 | 0.63 0.65", "O2 | -1.67 0.77 -1.02 | 0.07 -0.01 0.04 | 0.00 0.00 | -1.30 -1.31", "O3 | 1.52 0.55 -0.65 | 0.02 0.06 0.00 | 0.39 0.00 | -0.45 -0.73", "O4 | 0.09 -2.34 -1.07 | 0.00 -0.08 -0.04 | 0.01 0.00 | -1.30 -1.31", "O5 | 0.12 -0.19 -3.17 | -0.01 -0.03 -0.08 | 0.00 0.00 | -1.32 -1.32", "In1 | 1.87 0.75 2.35 | -0.05 0.00 -0.14 | 0.01 0.00 | 1.97 1.97", "Ga1 | -1.60 2.65 -0.78 | 0.02 -0.01 0.00 | 0.00 0.00 | 2.00 2.00", "In2 | 0.07 -2.34 2.43 | 0.02 0.04 -0.07 | 0.00 0.00 | 1.94 1.94", "In3 | -1.72 0.76 2.46 | 0.03 0.01 -0.05 | 0.00 0.00 | 1.94 1.94", "Zn1 | -3.30 -0.34 -0.71 | 0.03 0.02 -0.01 | 0.00 0.00 | 1.37 1.37", "O6 | 0.08 1.55 3.18 | -0.01 0.02 0.03 | 0.00 0.00 | -1.29 -1.30", "O7 | 1.65 -1.18 3.20 | 0.01 0.01 -0.01 | 0.00 0.00 | -1.29 -1.30", "Zn2 | -1.60 0.66 -3.32 | 0.01 0.00 0.02 | 0.00 0.00 | 1.37 1.37", "Zn3 | 1.73 2.74 -0.71 | -0.02 -0.14 0.04 | 0.03 0.00 | 1.37 1.36", "Zn4 | 3.44 -0.33 -0.66 | -0.12 0.03 -0.01 | 0.01 0.00 | 1.36 1.36", "O8 | 1.66 2.48 -2.89 | 0.00 -0.01 -0.05 | 0.01 0.00 | -1.33 -1.33", "O9 | 1.78 -3.12 -3.02 | 0.02 -0.01 -0.04 | 0.00 0.00 | -1.34 -1.35", "O10 | 3.46 1.68 3.42 | -0.04 -0.03 -0.01 | 0.00 0.00 | -1.33 -1.33"]}, "curves_in_HSE06": {"columns": "x | Q in u½Å | the cell's energy in eV above its own minimum, of v_Ga–H_i(+1) | of v_Ga–H_i(0). Brackets mark a point that the curve leaves out, as one charge's electrons are changing their state there or before it, and a dash one that wasn't obtained.", "points": ["-1.31 | -4.10 | 2.629 | –", "-0.99 | -3.11 | 1.424 | (4.432)", "-0.67 | -2.11 | 0.620 | (3.331)", "-0.34 | -1.08 | 0.156 | 2.264", "0.00 | 0.00 | 0.000 | 1.264", "0.25 | 0.78 | 0.075 | 0.716", "0.50 | 1.57 | 0.287 | 0.321", "0.75 | 2.35 | 0.607 | 0.081", "1.00 | 3.14 | (0.951) | 0.000", "1.33 | 4.17 | (1.311) | 0.147", "1.66 | 5.21 | – | 0.613", "1.99 | 6.23 | – | 1.417", "2.31 | 7.26 | – | 2.622"]}, "host_crystal": {"primitive_cell_Å": ["6.6346 0.0248 0.0275", "-1.6479 2.8543 0.0000", "1.6985 0.9806 8.6074"], "supercell_matrix": [[-2, -3, 1], [0, 3, -1], [-1, -3, -1]], "nearest_image_Å": 13.2, "means_over_directions_in_r²SCAN": {"optical_permittivity": 4.05, "static_permittivity": 11.9, "mean_longitudinal_optical_phonon_meV": 70}, "masses_of_one_band_and_valley_in_HSE06": {"electron": {"density_of_states": 0.25, "harmonic_mean": 0.25}, "hole": {"density_of_states": 2.1, "harmonic_mean": 1.7}}}, "notes_on_the_results": {"notes_with_values_in_HSE06_unless_they_name_another_method": ["v_Ga–H_i(0) is never the lowest charge (a negative U), by at least 0.12 eV: +1 and -2 are equal at 1.31 eV from the valence band's edge.", "In r²SCAN the search's lowest v_Ga–H_i(0) had a net spin of 2 μB, but that method's values here are at HSE06's spin.", "In HSE06 and DD-r²SCAN the carrier changes its orbital on the defect between the minima. The curves keep to one orbital, so barriers beyond that change are less sure."]}, "run_times": ["HSE06 relaxation and search for lower electronic states in our DFT code, 2 runs (168 atoms): 24 to 32 s each on one H200.", "HSE06 relaxation and search for lower electronic states in our DFT code (168 atoms): 26 s on one H100.", "HSE06 in our DFT code: both charges' relaxations, the points of both curves, and the searches for lower electronic states (168 atoms): 222 s on one H200.", "HSE06 relaxation of the perfect supercell, and band edges in the primitive cell, in our DFT code (168 atoms): 20 s on one H200.", "HSE06 electron–phonon couplings with the band edges in our DFT code (168 atoms): 155 s on one H200.", "DD-r²SCAN in our DFT code: both charges' relaxations, the points of both curves, and the searches for lower electronic states (168 atoms): 342 s on one H200.", "DD-r²SCAN relaxation of the perfect supercell, and band edges in the primitive cell, in our DFT code (168 atoms): 27 s on one H200.", "HISS in our DFT code: both charges' relaxations, the points of both curves, and the searches for lower electronic states (168 atoms): 301 s on one H200.", "HISS relaxation of the perfect supercell, and band edges in the primitive cell, in our DFT code (168 atoms): 41 s on one H200.", "r²SCAN in our DFT code: both charges' relaxations, the points of both curves, and the searches for lower electronic states (168 atoms): 731 s on 32 vCPUs (AMD EPYC).", "r²SCAN relaxation of the perfect supercell, and band edges in the primitive cell, in our DFT code (168 atoms): 18 s on 32 vCPUs (AMD EPYC)."]}